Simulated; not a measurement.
{"formula": "MgZnS2", "space_group": "Pmc2_1", "property": "Seebeck coefficient against doping and temperature", "of": {"carriers": "holes"}, "method": {"name": "Boltzmann equation at a constant relaxation time, on r²SCAN's bands with spin–orbit coupling", "program": "The DFT code and BoltzTraP2 26.3.1", "known_error": "In our only tests with gaps over 1 eV in r²SCAN, on three oxides and TiCoSb, whose gaps reach 2.2 eV, it fell short of all 14 measured coefficients, typically by a third."}, "notes": ["BoltzTraP2 interpolated the bands from 136 k-points that symmetry leaves distinct, and misses further points near the edges by about 1 meV.", "Each mass is that of one parabolic band with as many holes and the same conductivity or Seebeck coefficient.", "The values without an axis are for grains of all orientations side by side.", "While one sign of carrier conducts, the coefficient depends on how the relaxation time changes with energy, and not on its length. The second set of values has scattering in proportion to the density of states, which in doped crystals missed measurements by more, nearly always falling short, and sometimes had the wrong sign.", "Doping only moves the Fermi level in the static crystal's bands, which is crude at 10²¹ per cm³. Phonon drag and polarons are left out, and whether the crystal can be so doped or so heated isn't calculated.", "The remaining notes are on the crystal's structure and ground state.", "The gap in r²SCAN is typically 20 to 30% too narrow, by our tests."], "caution": "Some of these results are doubtful; see the notes after them.", "structure": {"cell": {"a": 3.906, "b": 6.795, "c": 6.368}, "sites": [["Mg", "2a", 0, 0.1708, 0], ["Zn", "2b", 0.5, 0.336, 0.5], ["S", "2a", 0, 0.1737, 0.3853], ["S", "2b", 0.5, 0.3434, 0.8679]], "relaxed_in": "r²SCAN", "starting_structure": "a calculated one from the Alexandria database"}, "values": {"net_doping_per_cm3": [1e+18, 1e+19, 1e+20, 1e+21], "seebeck_coefficient_microvolt_per_K": {"300 K": [622, 425, 238, 94], "600 K": [729, 531, 335, 154], "900 K": [780, 582, 385, 194]}, "seebeck_coefficient_with_scattering_by_density_of_states_microvolt_per_K": {"300 K": [544, 348, 169, 62], "600 K": [661, 463, 271, 113], "900 K": [722, 524, 329, 150]}, "seebeck_coefficient_by_axis_microvolt_per_K": {"a": {"300 K": [624, 427, 240, 97], "600 K": [732, 534, 338, 157], "900 K": [785, 587, 389, 199]}, "b": {"300 K": [620, 423, 236, 89], "600 K": [722, 524, 328, 147], "900 K": [771, 573, 375, 184]}, "c": {"300 K": [621, 424, 238, 95], "600 K": [730, 532, 337, 157], "900 K": [782, 583, 386, 195]}}, "conductivity_over_relaxation_time_1e18_per_ohm_m_s": {"300 K": [0.016, 0.16, 1.6, 16], "600 K": [0.016, 0.16, 1.6, 16], "900 K": [0.015, 0.15, 1.5, 15]}, "conductivity_over_relaxation_time_by_axis_1e18_per_ohm_m_s": {"a": {"300 K": [0.018, 0.18, 1.8, 19], "600 K": [0.018, 0.18, 1.8, 19], "900 K": [0.018, 0.18, 1.8, 18]}, "b": {"300 K": [0.013, 0.13, 1.3, 13], "600 K": [0.012, 0.12, 1.2, 12], "900 K": [0.012, 0.12, 1.2, 11]}, "c": {"300 K": [0.017, 0.17, 1.7, 17], "600 K": [0.017, 0.17, 1.7, 17], "900 K": [0.017, 0.17, 1.7, 16]}}, "fermi_level_below_the_valence_band_top_eV": {"300 K": [-0.12, -0.06, 0.01, 0.13], "600 K": [-0.3, -0.18, -0.05, 0.11], "900 K": [-0.5, -0.32, -0.14, 0.07]}, "conductivity_mass_in_electron_masses": {"300 K": [1.8, 1.8, 1.8, 1.8], "600 K": [1.8, 1.8, 1.8, 1.8], "900 K": [1.8, 1.8, 1.8, 1.8]}, "seebeck_mass_in_electron_masses": {"300 K": [2.7, 2.7, 2.9, 3.4], "600 K": [3.1, 3.1, 3.1, 3.2], "900 K": [3.1, 3.1, 3.1, 3.0]}, "highest_power_factor_over_relaxation_time_1e10_W_per_m_K2_s": {"300 K": 14, "600 K": 38, "900 K": 57}, "doping_at_that_power_factor_per_cm3": {"300 K": 8e+20, "600 K": 1e+21, "900 K": 1e+21}, "seebeck_coefficient_at_that_power_factor_microvolt_per_K": {"300 K": 106, "600 K": 154, "900 K": 194}, "gap_of_these_bands_eV": 3.29}, "ground_state": {"method": "r²SCAN", "program": "dft", "energy_above_hull_meV_per_atom": 26, "magnetic_order": "none"}, "notes_on_the_results": {"notes": ["The bands have a gap of 3.29 eV, against a gap of 3.31 eV without spin–orbit coupling.", "Within 0.3 eV of their top, the valence bands have maxima at Γ (one valley, shared by 2 bands) and at Γ (one valley, 0.07 eV lower).", "The highest power factor is sought among the dopings of 10¹⁷ to 10²¹ per cm³ that give the coefficient the carriers' own sign, and leave the Fermi level within 0.5 eV of the gap. At 600 and 900 K it is still rising at one of those limits."]}, "run_times": {"this_property": ["r²SCAN+SOC single point with band energies, 3 runs (8 atoms, 54 k-points): from 9 s (bands at 33 k-points) to 12 s (bands at 71 k-points) on 16 vCPUs (AMD EPYC), summing to 32 s.", "BoltzTraP2, band interpolation and Boltzmann transport (8 atoms, 18 bands, 136 irreducible k-points): 6 s on 4 vCPUs (Intel Xeon).", "BoltzTraP2, band interpolation and search for valleys (8 atoms, 18 bands, 136 irreducible k-points): 3 s on 4 vCPUs (Intel Xeon).", "Together these used 9.1 vCPU-minutes."]}}